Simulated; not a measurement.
{"series": "A molecule breaks one of a surface atom's bonds (the etchant: H₂O; the proton's relay: none; the atom's end groups: F₃; the atom's bonds to the solid: 1; the earlier steps: 1 × HF; the kind of bond: one to the solid)", "what_changes": "the surface and its site", "about": "These values are gathered from the members' own records, and the series may have further members that aren't given here. A pair of members is compared in the methods that have both. The methods disagree on it if two put it in opposite orders, each by more than any stated margin, and it's otherwise too close to tell if one is within that margin. Signs are counted likewise. A percentage is null where the mean size is within the margin. Agreement between methods doesn't show that they're right.", "quantities": [{"quantity": "the barrier from the lowest earlier minimum on the surface to the saddle, in eV", "methods_and_checks": ["Plane-wave PAW DFT on slabs in VASP 6.6.1, with no zero-point terms. A learned potential proposed the structures, r²SCAN+rVV10 converged them, and any other method is a single point on those. Where 17 saddles from the same search were set against experiments, mostly for small molecules on silicon and metals, r²SCAN+rVV10's energy from the gas was off by 0.38 eV on average (70% of their mean size), and too low in 16. Against seven measured activation energies of eliminations from silanes, halodisilanes and germanes in the gas, r²SCAN+rVV10 with zero-point terms was off by 0.18 eV on average (8%), and missed our mark on the changes between like reactions (0.28 eV off, or about 100% of their mean size). On those molecules ωB97M-V (7%) and CCSD(T) (5%) met our marks. The highest step of one atom's removal didn't predict the measured activation energies of eight whole etches of Si and SiO₂, and missed our mark. Three of those, all by halogens or their atoms, had a stage for which no path to a stable product was found, and the other five were off by 0.8 eV on average (about 80%). These checks, and any counts of repeated searches, are from calculations in our DFT code, another code. The quickest 26 of 28 steps that were searched afresh in both codes had the same sort of outcome, though in one a search found only a part of the path. Their r²SCAN+rVV10 barriers and other energies differed by a mean 0.018 eV (under 2%), and by at most 0.05 eV but for two reaction energies (0.13 and 0.28 eV), whose searches probably found different products. The other 2 weren't compared. RPBE has no dispersion term, so can put a state that dispersion binds, as it does a large adsorbed molecule, far too high. The methods' agreement is therefore also counted without it. A value “on a cluster” is a hybrid's on the slab, corrected to the named method on a cluster that is cut from it, and so isn't independent of that hybrid's."], "members": [{"member": "amorphous SiO₂ with 4.1 F per nm²; site 2; (*O)SiF₃; bond to *O (a back bond)", "note": "Its own record lists a doubt.", "r²SCAN+rVV10": 0.95, "CCSD(T) on a cluster": 1.11, "HSE06-D3(BJ)": 0.94, "rev-vdW-DF2": 0.86, "RPBE": 1.02, "ωB97M-V on a cluster": 1.01}, {"member": "α-quartz SiO₂(0001) with 9.7 F per nm²; site 1; (*O)SiF₃; bond to *O (a back bond)", "note": "Its own record lists a doubt.", "r²SCAN+rVV10": 1.11, "CCSD(T) on a cluster": 1.35, "HSE06-D3(BJ)": 1.17, "rev-vdW-DF2": 1.05, "RPBE": 1.37, "ωB97M-V on a cluster": 1.21}], "agreement": {"margin": 0.03, "all methods but CCSD(T) on a cluster and RPBE and ωB97M-V on a cluster": {"on_each_member's_sign": {"agree": 2, "disagree": 0}, "on_each_pair's_order": {"agree": 1, "disagree": 0}}, "all methods": {"on_each_member's_sign": {"agree": 2, "disagree": 0}, "on_each_pair's_order": {"agree": 1, "disagree": 0}}, "HSE06-D3(BJ) against r²SCAN+rVV10": {"on_each_member's_sign": {"agree": 2, "disagree": 0}, "on_each_pair's_order": {"agree": 1, "disagree": 0}, "mean_difference": 0.025, "mean_absolute_difference_as_percent_of_the_mean_size": 3.4, "mean_absolute_difference_in_changes_between_members_as_percent_of_their_mean_size": 43.7}, "rev-vdW-DF2 against r²SCAN+rVV10": {"on_each_member's_sign": {"agree": 2, "disagree": 0}, "on_each_pair's_order": {"agree": 1, "disagree": 0}, "mean_difference": -0.075, "mean_absolute_difference_as_percent_of_the_mean_size": 7.3, "mean_absolute_difference_in_changes_between_members_as_percent_of_their_mean_size": 18.7}, "CCSD(T) on a cluster against r²SCAN+rVV10": {"on_each_member's_sign": {"agree": 2, "disagree": 0}, "on_each_pair's_order": {"agree": 1, "disagree": 0}, "mean_difference": 0.2, "mean_absolute_difference_as_percent_of_the_mean_size": 19.4, "mean_absolute_difference_in_changes_between_members_as_percent_of_their_mean_size": 50.0}, "RPBE against r²SCAN+rVV10": {"on_each_member's_sign": {"agree": 2, "disagree": 0}, "on_each_pair's_order": {"agree": 1, "disagree": 0}, "mean_difference": 0.165, "mean_absolute_difference_as_percent_of_the_mean_size": 16.0, "mean_absolute_difference_in_changes_between_members_as_percent_of_their_mean_size": 118.7}, "ωB97M-V on a cluster against r²SCAN+rVV10": {"on_each_member's_sign": {"agree": 2, "disagree": 0}, "on_each_pair's_order": {"agree": 1, "disagree": 0}, "mean_difference": 0.08, "mean_absolute_difference_as_percent_of_the_mean_size": 7.8, "mean_absolute_difference_in_changes_between_members_as_percent_of_their_mean_size": 25.0}}}, {"quantity": "the largest rise on the whole way from the reactants to the products, any desorption included, in eV", "methods_and_checks": ["Plane-wave PAW DFT on slabs in VASP 6.6.1, with no zero-point terms. A learned potential proposed the structures, r²SCAN+rVV10 converged them, and any other method is a single point on those. Where 17 saddles from the same search were set against experiments, mostly for small molecules on silicon and metals, r²SCAN+rVV10's energy from the gas was off by 0.38 eV on average (70% of their mean size), and too low in 16. Against seven measured activation energies of eliminations from silanes, halodisilanes and germanes in the gas, r²SCAN+rVV10 with zero-point terms was off by 0.18 eV on average (8%), and missed our mark on the changes between like reactions (0.28 eV off, or about 100% of their mean size). On those molecules ωB97M-V (7%) and CCSD(T) (5%) met our marks. The highest step of one atom's removal didn't predict the measured activation energies of eight whole etches of Si and SiO₂, and missed our mark. Three of those, all by halogens or their atoms, had a stage for which no path to a stable product was found, and the other five were off by 0.8 eV on average (about 80%). These checks, and any counts of repeated searches, are from calculations in our DFT code, another code. The quickest 26 of 28 steps that were searched afresh in both codes had the same sort of outcome, though in one a search found only a part of the path. Their r²SCAN+rVV10 barriers and other energies differed by a mean 0.018 eV (under 2%), and by at most 0.05 eV but for two reaction energies (0.13 and 0.28 eV), whose searches probably found different products. The other 2 weren't compared. RPBE has no dispersion term, so can put a state that dispersion binds, as it does a large adsorbed molecule, far too high. The methods' agreement is therefore also counted without it. A value “on a cluster” is a hybrid's on the slab, corrected to the named method on a cluster that is cut from it, and so isn't independent of that hybrid's."], "members": [{"member": "amorphous SiO₂ with 4.1 F per nm²; site 2; (*O)SiF₃; bond to *O (a back bond)", "note": "Its own record lists a doubt.", "r²SCAN+rVV10": 0.95, "CCSD(T) on a cluster": 1.11, "HSE06-D3(BJ)": 0.94, "rev-vdW-DF2": 0.86, "RPBE": 1.07, "ωB97M-V on a cluster": 1.01}, {"member": "α-quartz SiO₂(0001) with 9.7 F per nm²; site 1; (*O)SiF₃; bond to *O (a back bond)", "note": "Its own record lists a doubt.", "r²SCAN+rVV10": 1.11, "CCSD(T) on a cluster": 1.35, "HSE06-D3(BJ)": 1.17, "rev-vdW-DF2": 1.05, "RPBE": 1.37, "ωB97M-V on a cluster": 1.21}], "agreement": {"margin": 0.03, "all methods but CCSD(T) on a cluster and RPBE and ωB97M-V on a cluster": {"on_each_member's_sign": {"agree": 2, "disagree": 0}, "on_each_pair's_order": {"agree": 1, "disagree": 0}}, "all methods": {"on_each_member's_sign": {"agree": 2, "disagree": 0}, "on_each_pair's_order": {"agree": 1, "disagree": 0}}, "HSE06-D3(BJ) against r²SCAN+rVV10": {"on_each_member's_sign": {"agree": 2, "disagree": 0}, "on_each_pair's_order": {"agree": 1, "disagree": 0}, "mean_difference": 0.025, "mean_absolute_difference_as_percent_of_the_mean_size": 3.4, "mean_absolute_difference_in_changes_between_members_as_percent_of_their_mean_size": 43.7}, "rev-vdW-DF2 against r²SCAN+rVV10": {"on_each_member's_sign": {"agree": 2, "disagree": 0}, "on_each_pair's_order": {"agree": 1, "disagree": 0}, "mean_difference": -0.075, "mean_absolute_difference_as_percent_of_the_mean_size": 7.3, "mean_absolute_difference_in_changes_between_members_as_percent_of_their_mean_size": 18.7}, "CCSD(T) on a cluster against r²SCAN+rVV10": {"on_each_member's_sign": {"agree": 2, "disagree": 0}, "on_each_pair's_order": {"agree": 1, "disagree": 0}, "mean_difference": 0.2, "mean_absolute_difference_as_percent_of_the_mean_size": 19.4, "mean_absolute_difference_in_changes_between_members_as_percent_of_their_mean_size": 50.0}, "RPBE against r²SCAN+rVV10": {"on_each_member's_sign": {"agree": 2, "disagree": 0}, "on_each_pair's_order": {"agree": 1, "disagree": 0}, "mean_difference": 0.19, "mean_absolute_difference_as_percent_of_the_mean_size": 18.4, "mean_absolute_difference_in_changes_between_members_as_percent_of_their_mean_size": 87.5}, "ωB97M-V on a cluster against r²SCAN+rVV10": {"on_each_member's_sign": {"agree": 2, "disagree": 0}, "on_each_pair's_order": {"agree": 1, "disagree": 0}, "mean_difference": 0.08, "mean_absolute_difference_as_percent_of_the_mean_size": 7.8, "mean_absolute_difference_in_changes_between_members_as_percent_of_their_mean_size": 25.0}}}, {"quantity": "the saddle's energy from the gas, in eV", "methods_and_checks": ["Plane-wave PAW DFT on slabs in VASP 6.6.1, with no zero-point terms. A learned potential proposed the structures, r²SCAN+rVV10 converged them, and any other method is a single point on those. Where 17 saddles from the same search were set against experiments, mostly for small molecules on silicon and metals, r²SCAN+rVV10's energy from the gas was off by 0.38 eV on average (70% of their mean size), and too low in 16. Against seven measured activation energies of eliminations from silanes, halodisilanes and germanes in the gas, r²SCAN+rVV10 with zero-point terms was off by 0.18 eV on average (8%), and missed our mark on the changes between like reactions (0.28 eV off, or about 100% of their mean size). On those molecules ωB97M-V (7%) and CCSD(T) (5%) met our marks. The highest step of one atom's removal didn't predict the measured activation energies of eight whole etches of Si and SiO₂, and missed our mark. Three of those, all by halogens or their atoms, had a stage for which no path to a stable product was found, and the other five were off by 0.8 eV on average (about 80%). These checks, and any counts of repeated searches, are from calculations in our DFT code, another code. The quickest 26 of 28 steps that were searched afresh in both codes had the same sort of outcome, though in one a search found only a part of the path. Their r²SCAN+rVV10 barriers and other energies differed by a mean 0.018 eV (under 2%), and by at most 0.05 eV but for two reaction energies (0.13 and 0.28 eV), whose searches probably found different products. The other 2 weren't compared. RPBE has no dispersion term, so can put a state that dispersion binds, as it does a large adsorbed molecule, far too high. The methods' agreement is therefore also counted without it. A value “on a cluster” is a hybrid's on the slab, corrected to the named method on a cluster that is cut from it, and so isn't independent of that hybrid's."], "members": [{"member": "amorphous SiO₂ with 4.1 F per nm²; site 2; (*O)SiF₃; bond to *O (a back bond)", "note": "Its own record lists a doubt.", "r²SCAN+rVV10": 0.59, "CCSD(T) on a cluster": 0.84, "HSE06-D3(BJ)": 0.67, "rev-vdW-DF2": 0.59, "RPBE": 1.07, "ωB97M-V on a cluster": 0.71}, {"member": "α-quartz SiO₂(0001) with 9.7 F per nm²; site 1; (*O)SiF₃; bond to *O (a back bond)", "note": "Its own record lists a doubt.", "r²SCAN+rVV10": 0.76, "CCSD(T) on a cluster": 1.07, "HSE06-D3(BJ)": 0.89, "rev-vdW-DF2": 0.77, "RPBE": 1.38, "ωB97M-V on a cluster": 0.93}], "agreement": {"margin": 0.03, "all methods but CCSD(T) on a cluster and RPBE and ωB97M-V on a cluster": {"on_each_member's_sign": {"agree": 2, "disagree": 0}, "on_each_pair's_order": {"agree": 1, "disagree": 0}}, "all methods": {"on_each_member's_sign": {"agree": 2, "disagree": 0}, "on_each_pair's_order": {"agree": 1, "disagree": 0}}, "HSE06-D3(BJ) against r²SCAN+rVV10": {"on_each_member's_sign": {"agree": 2, "disagree": 0}, "on_each_pair's_order": {"agree": 1, "disagree": 0}, "mean_difference": 0.105, "mean_absolute_difference_as_percent_of_the_mean_size": 15.6, "mean_absolute_difference_in_changes_between_members_as_percent_of_their_mean_size": 29.4}, "rev-vdW-DF2 against r²SCAN+rVV10": {"on_each_member's_sign": {"agree": 2, "disagree": 0}, "on_each_pair's_order": {"agree": 1, "disagree": 0}, "mean_difference": 0.005, "mean_absolute_difference_as_percent_of_the_mean_size": 0.7, "mean_absolute_difference_in_changes_between_members_as_percent_of_their_mean_size": 5.9}, "CCSD(T) on a cluster against r²SCAN+rVV10": {"on_each_member's_sign": {"agree": 2, "disagree": 0}, "on_each_pair's_order": {"agree": 1, "disagree": 0}, "mean_difference": 0.28, "mean_absolute_difference_as_percent_of_the_mean_size": 41.5, "mean_absolute_difference_in_changes_between_members_as_percent_of_their_mean_size": 35.3}, "RPBE against r²SCAN+rVV10": {"on_each_member's_sign": {"agree": 2, "disagree": 0}, "on_each_pair's_order": {"agree": 1, "disagree": 0}, "mean_difference": 0.55, "mean_absolute_difference_as_percent_of_the_mean_size": 81.5, "mean_absolute_difference_in_changes_between_members_as_percent_of_their_mean_size": 82.4}, "ωB97M-V on a cluster against r²SCAN+rVV10": {"on_each_member's_sign": {"agree": 2, "disagree": 0}, "on_each_pair's_order": {"agree": 1, "disagree": 0}, "mean_difference": 0.145, "mean_absolute_difference_as_percent_of_the_mean_size": 21.5, "mean_absolute_difference_in_changes_between_members_as_percent_of_their_mean_size": 29.4}}}, {"quantity": "the adsorption energy, in eV", "methods_and_checks": ["Plane-wave PAW DFT on slabs in VASP 6.6.1, with no zero-point terms. A learned potential proposed the structures, r²SCAN+rVV10 converged them, and any other method is a single point on those. Where 17 saddles from the same search were set against experiments, mostly for small molecules on silicon and metals, r²SCAN+rVV10's energy from the gas was off by 0.38 eV on average (70% of their mean size), and too low in 16. Against seven measured activation energies of eliminations from silanes, halodisilanes and germanes in the gas, r²SCAN+rVV10 with zero-point terms was off by 0.18 eV on average (8%), and missed our mark on the changes between like reactions (0.28 eV off, or about 100% of their mean size). On those molecules ωB97M-V (7%) and CCSD(T) (5%) met our marks. The highest step of one atom's removal didn't predict the measured activation energies of eight whole etches of Si and SiO₂, and missed our mark. Three of those, all by halogens or their atoms, had a stage for which no path to a stable product was found, and the other five were off by 0.8 eV on average (about 80%). These checks, and any counts of repeated searches, are from calculations in our DFT code, another code. The quickest 26 of 28 steps that were searched afresh in both codes had the same sort of outcome, though in one a search found only a part of the path. Their r²SCAN+rVV10 barriers and other energies differed by a mean 0.018 eV (under 2%), and by at most 0.05 eV but for two reaction energies (0.13 and 0.28 eV), whose searches probably found different products. The other 2 weren't compared. RPBE has no dispersion term, so can put a state that dispersion binds, as it does a large adsorbed molecule, far too high. The methods' agreement is therefore also counted without it. A value “on a cluster” is a hybrid's on the slab, corrected to the named method on a cluster that is cut from it, and so isn't independent of that hybrid's."], "members": [{"member": "amorphous SiO₂ with 4.1 F per nm²; site 2; (*O)SiF₃; bond to *O (a back bond)", "note": "Its own record lists a doubt.", "r²SCAN+rVV10": -0.36, "CCSD(T) on a cluster": -0.27, "HSE06-D3(BJ)": -0.26, "rev-vdW-DF2": -0.27, "RPBE": 0.05, "ωB97M-V on a cluster": -0.3}, {"member": "α-quartz SiO₂(0001) with 9.7 F per nm²; site 1; (*O)SiF₃; bond to *O (a back bond)", "note": "Its own record lists a doubt.", "r²SCAN+rVV10": -0.35, "CCSD(T) on a cluster": -0.27, "HSE06-D3(BJ)": -0.28, "rev-vdW-DF2": -0.28, "RPBE": 0.01, "ωB97M-V on a cluster": -0.28}], "agreement": {"margin": 0.03, "all methods but CCSD(T) on a cluster and RPBE and ωB97M-V on a cluster": {"on_each_member's_sign": {"agree": 2, "disagree": 0}, "on_each_pair's_order": {"agree": 0, "disagree": 0, "too_close_to_tell": 1}}, "all methods": {"on_each_member's_sign": {"agree": 0, "disagree": 1, "too_close_to_tell": 1}, "on_each_pair's_order": {"agree": 0, "disagree": 0, "too_close_to_tell": 1}}, "HSE06-D3(BJ) against r²SCAN+rVV10": {"on_each_member's_sign": {"agree": 2, "disagree": 0}, "on_each_pair's_order": {"agree": 0, "disagree": 0, "too_close_to_tell": 1}, "mean_difference": 0.085, "mean_absolute_difference_as_percent_of_the_mean_size": 23.9, "mean_absolute_difference_in_changes_between_members_as_percent_of_their_mean_size": null}, "rev-vdW-DF2 against r²SCAN+rVV10": {"on_each_member's_sign": {"agree": 2, "disagree": 0}, "on_each_pair's_order": {"agree": 0, "disagree": 0, "too_close_to_tell": 1}, "mean_difference": 0.08, "mean_absolute_difference_as_percent_of_the_mean_size": 22.5, "mean_absolute_difference_in_changes_between_members_as_percent_of_their_mean_size": null}, "CCSD(T) on a cluster against r²SCAN+rVV10": {"on_each_member's_sign": {"agree": 2, "disagree": 0}, "on_each_pair's_order": {"agree": 0, "disagree": 0, "too_close_to_tell": 1}, "mean_difference": 0.085, "mean_absolute_difference_as_percent_of_the_mean_size": 23.9, "mean_absolute_difference_in_changes_between_members_as_percent_of_their_mean_size": null}, "RPBE against r²SCAN+rVV10": {"on_each_member's_sign": {"agree": 0, "disagree": 1, "too_close_to_tell": 1}, "on_each_pair's_order": {"agree": 0, "disagree": 0, "too_close_to_tell": 1}, "mean_difference": 0.385, "mean_absolute_difference_as_percent_of_the_mean_size": 108.5, "mean_absolute_difference_in_changes_between_members_as_percent_of_their_mean_size": null}, "ωB97M-V on a cluster against r²SCAN+rVV10": {"on_each_member's_sign": {"agree": 2, "disagree": 0}, "on_each_pair's_order": {"agree": 0, "disagree": 0, "too_close_to_tell": 1}, "mean_difference": 0.065, "mean_absolute_difference_as_percent_of_the_mean_size": 18.3, "mean_absolute_difference_in_changes_between_members_as_percent_of_their_mean_size": null}}}, {"quantity": "the reaction energy, in eV", "methods_and_checks": ["Plane-wave PAW DFT on slabs in VASP 6.6.1, with no zero-point terms. A learned potential proposed the structures, r²SCAN+rVV10 converged them, and any other method is a single point on those. Where 17 saddles from the same search were set against experiments, mostly for small molecules on silicon and metals, r²SCAN+rVV10's energy from the gas was off by 0.38 eV on average (70% of their mean size), and too low in 16. Against seven measured activation energies of eliminations from silanes, halodisilanes and germanes in the gas, r²SCAN+rVV10 with zero-point terms was off by 0.18 eV on average (8%), and missed our mark on the changes between like reactions (0.28 eV off, or about 100% of their mean size). On those molecules ωB97M-V (7%) and CCSD(T) (5%) met our marks. The highest step of one atom's removal didn't predict the measured activation energies of eight whole etches of Si and SiO₂, and missed our mark. Three of those, all by halogens or their atoms, had a stage for which no path to a stable product was found, and the other five were off by 0.8 eV on average (about 80%). These checks, and any counts of repeated searches, are from calculations in our DFT code, another code. The quickest 26 of 28 steps that were searched afresh in both codes had the same sort of outcome, though in one a search found only a part of the path. Their r²SCAN+rVV10 barriers and other energies differed by a mean 0.018 eV (under 2%), and by at most 0.05 eV but for two reaction energies (0.13 and 0.28 eV), whose searches probably found different products. The other 2 weren't compared. RPBE has no dispersion term, so can put a state that dispersion binds, as it does a large adsorbed molecule, far too high. The methods' agreement is therefore also counted without it. A value “on a cluster” is a hybrid's on the slab, corrected to the named method on a cluster that is cut from it, and so isn't independent of that hybrid's."], "members": [{"member": "amorphous SiO₂ with 4.1 F per nm²; site 2; (*O)SiF₃; bond to *O (a back bond)", "note": "Its own record lists a doubt. It's to the lowest product found. The path's own is +0.15 eV in r²SCAN+rVV10.", "r²SCAN+rVV10": 0.09, "HSE06-D3(BJ)": 0.08, "rev-vdW-DF2": 0.02, "RPBE": -0.27}, {"member": "α-quartz SiO₂(0001) with 9.7 F per nm²; site 1; (*O)SiF₃; bond to *O (a back bond)", "note": "Its own record lists a doubt.", "r²SCAN+rVV10": 0.25, "CCSD(T) on a cluster": 0.25, "HSE06-D3(BJ)": 0.21, "rev-vdW-DF2": 0.14, "RPBE": -0.37, "ωB97M-V on a cluster": 0.21}], "agreement": {"margin": 0.03, "all methods but RPBE and CCSD(T) on a cluster and ωB97M-V on a cluster": {"on_each_member's_sign": {"agree": 1, "disagree": 0, "too_close_to_tell": 1}, "on_each_pair's_order": {"agree": 1, "disagree": 0}}, "all methods": {"on_each_member's_sign": {"agree": 0, "disagree": 2}, "on_each_pair's_order": {"agree": 0, "disagree": 1}}, "HSE06-D3(BJ) against r²SCAN+rVV10": {"on_each_member's_sign": {"agree": 2, "disagree": 0}, "on_each_pair's_order": {"agree": 1, "disagree": 0}, "mean_difference": -0.025, "mean_absolute_difference_as_percent_of_the_mean_size": 14.7, "mean_absolute_difference_in_changes_between_members_as_percent_of_their_mean_size": 18.8}, "rev-vdW-DF2 against r²SCAN+rVV10": {"on_each_member's_sign": {"agree": 1, "disagree": 0, "too_close_to_tell": 1}, "on_each_pair's_order": {"agree": 1, "disagree": 0}, "mean_difference": -0.09, "mean_absolute_difference_as_percent_of_the_mean_size": 52.9, "mean_absolute_difference_in_changes_between_members_as_percent_of_their_mean_size": 25.0}, "RPBE against r²SCAN+rVV10": {"on_each_member's_sign": {"agree": 0, "disagree": 2}, "on_each_pair's_order": {"agree": 0, "disagree": 1}, "mean_difference": -0.49, "mean_absolute_difference_as_percent_of_the_mean_size": 288.2, "mean_absolute_difference_in_changes_between_members_as_percent_of_their_mean_size": 162.5}}}]}